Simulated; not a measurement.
{"formula": "PrHoH2Br4", "space_group": "P-6m2", "property": "band gap", "method": {"name": "HSE06, without phonons or spin–orbit coupling", "program": "our DFT code"}, "notes": ["HSE06's band edges were sought on its k-mesh, at points where the ground state's bands lie at or near their edges, and where its own levels pointed to a narrower gap. So a place that symmetry doesn't fix is usually taken from those bands, and is only rough.", "Real 4f levels can lie within the gap, and absorb light below it.", "Coordinates of k are in the reciprocal axes of the conventional cell.", "The remaining notes are on the crystal's structure and ground state.", "Pr and Ho are calculated as trivalent, with their 4f electrons held in the core, so those moments and levels are left out. Their PAW files are pslibrary's, regenerated with an added f projector that was set by agreement with VASP."], "structure": {"cell": {"a": 3.901, "c": 14.003}, "sites": [["Pr", "1a", 0, 0, 0], ["Ho", "1b", 0, 0, 0.5], ["H", "1c", "1/3", "2/3", 0], ["H", "1f", "2/3", "1/3", 0.5], ["Br", "2h", "1/3", "2/3", 0.3671], ["Br", "2i", "2/3", "1/3", 0.1429]], "relaxed_in": "r²SCAN+rVV10", "starting_structure": "a calculated one from the Open Quantum Materials Database"}, "values": {"band_gap_eV": 4.35, "gap_type": "indirect", "valence_top_at": "Γ", "conduction_bottom_at": "near k = (0.09, 0.09, 0)", "least_direct_gap_eV": 4.42, "least_direct_gap_at": "near k = (0.09, 0, 0)"}, "ground_state": {"method": "r²SCAN+rVV10", "program": "our DFT code", "energy_above_hull_meV_per_atom": 16, "band_gap_eV": 3.8, "magnetic_order_without_4f_moments": "none"}, "notes_on_the_results": {"notes": ["At their nearest, the two edges' k-points lie 0.29 Å⁻¹ apart."], "on_the_method": {"known_error": "In our tests on ten ionic halides to which it gave 4 to 6 eV, HSE06 was 1.1 to 2.6 eV narrower than the measured band gap."}}, "run_times": {"this_property": ["Our DFT code, HSE06 single point with band energies (8 atoms, 50 k-points, bands at 2 k-points): 20 s on 16 vCPUs (AMD EPYC)."]}}